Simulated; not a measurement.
{"formula": "Ti8Mo2Fe", "space_group": "C2/m", "property": "plasma frequency and Fermi velocity", "method": {"name": "r²SCAN", "program": "The DFT code and BoltzTraP2 26.3.1", "known_error": "In our tests on 28 metals, its plasma frequencies missed the measured ones by 13% in the median and were mostly too high, most of all in the magnets Fe and FeSn, at 1.7 and 2.6 times the measured."}, "notes": ["BoltzTraP2 interpolated the bands from 2507 irreducible k-points. The sums over the Fermi surface are at 300 K, without spin–orbit coupling. The plasma frequency is Drude's, unscreened. All electrons are taken to have one mean free path λ, which isn't calculated. Correlations that make electrons heavier are left out.", "These are the figures of the magnetic order that is given, and can change much with that order.", "The remaining notes are on the crystal's structure and ground state.", "r²SCAN puts the magnetic metals Cr, Fe and Co too low in energy beside many of their compounds, so one that has been made can seem unstable, most of all where that element is among its competing phases.", "r²SCAN can give a metal moments that are too large, or that the real one lacks, and can choose the wrong order."], "structure": {"cell": {"a": 14.24, "b": 4.425, "c": 5.93, "beta": 106.96}, "sites": [["Ti", "4i", 0.1054, 0, 0.4291], ["Ti", "4i", 0.1562, 0, 0.9206], ["Ti", "4i", 0.3254, 0, 0.7919], ["Ti", "4i", 0.4797, 0, 0.2423], ["Mo", "4i", 0.2961, 0, 0.3383], ["Fe", "2a", 0, 0, 0]], "relaxed_in": "r²SCAN", "starting_structure": "a calculated one from the Alexandria database"}, "values": {"plasma_frequency_eV": 2.26, "rms_fermi_velocity_1e5_m_per_s": 1.88, "resistivity_times_mean_free_path_1e-16_ohm_m2": 20.3, "lowest_plasma_frequency_eV": 1.93, "highest_plasma_frequency_eV": 2.53, "resistivity_times_mean_free_path_along_best_axis_1e-16_ohm_m2": 17.2, "resistivity_times_mean_free_path_along_worst_axis_1e-16_ohm_m2": 26.5, "spin_polarisation_of_current_percent": 14}, "ground_state": {"method": "r²SCAN", "program": "dft", "energy_above_hull_meV_per_atom": 109, "magnetic_order": "ferrimagnetic"}, "notes_on_the_results": {"notes": ["The plasma frequency is 2.53 eV at 11° from c, 2.30 along b and 1.93 at 11° from the normal to the bc plane, with a root mean square of 2.26.", "The resistivity times λ is 17.2 × 10⁻¹⁶ Ω m² at 7° from c, 19.1 along b and 26.5 at 7° from the normal to the bc plane, with a harmonic mean of 20.3.", "The mean plasma frequency is 1.71 eV for the majority spin and 1.49 eV for the minority spin, which add in squares. In these sums the two spins have 0.42 and 0.48 states per eV and atom, with root-mean-square velocities of 2.09 and 1.68 × 10⁵ m/s. With one relaxation time, the current's spin polarisation is 14%, in favour of the majority spin."]}, "run_times": {"this_property": ["r²SCAN single point with band energies, 11 runs (11 atoms, 576 k-points, spin-polarised): from 35 s (bands at 473 k-points) to 1.9 min (bands at 320 k-points) on 16 vCPUs, summing to 12 min.", "BoltzTraP2, band interpolation and Boltzmann transport, 4 runs (11 atoms): from 8 s (17 bands, 124 irreducible k-points) to 49 s (18 bands, 2,507 irreducible k-points) on 4 vCPUs (AMD EPYC), summing to 75 s.", "Together these used 3.2 vCPU-hours."]}}